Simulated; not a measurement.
{"formula": "Ag2In2Te3S", "space_group": "C2", "property": "lattice thermal conductivity", "of": {"temperature_K": 600}, "method": {"name": "the phonons' Boltzmann equation with three-phonon, four-phonon and isotope scattering, and wave-like tunnelling between branches, on forces from r²SCAN+rVV10", "program": "The DFT code, phono3py 4.13 and FourPhonon 1.3, with our own scripts for the force constants", "known_error": "In our tests near 300 K, some in PBEsol, crystals that were too anharmonic for this method or had imaginary modes came out at 0.3 to 4 times the measured value."}, "notes": ["Te and S are ordered here on sites with like surroundings, over which a real sample may mix them at random. The conductivity is the ordered model's. Scattering by disorder is left out, so the disordered alloy's may be several times lower, above all where it mixes unlike masses.", "An element's sites are numbered in the order in which the structure lists them.", "Wavevectors q are in the reciprocal axes of the conventional cell.", "The values leave out spin–orbit coupling.", "The remaining notes are on the crystal's structure and ground state.", "r²SCAN+rVV10 puts Cu's and Ag's filled d levels too high, so such a compound's gap is typically 0.6 to 1.1 eV too narrow, and can close.", "With spin–orbit coupling a gap in r²SCAN+rVV10 is usually too narrow, so it needn't be nearer the real one than the gap without."], "caution": "Some of these results are doubtful; see the notes after them.", "structure": {"cell": {"a": 13.753, "b": 6.366, "c": 6.272, "beta": 116.12}, "sites": [["Ag", "4c", 0.1113, 0, 0.8247], ["In", "4c", 0.1216, 0.4691, 0.3816], ["Te", "2a", 0, 0.735, 0], ["Te", "4c", 0.248, 0.2225, 0.2353], ["S", "2b", 0, 0.2532, 0.5]], "relaxed_in": "r²SCAN+rVV10", "starting_structure": "a calculated one, made by putting other elements into a structure from the Materials Project or the Crystallography Open Database and relaxing it with the learned potential PET-OMat"}, "values": {"conductivity_W_per_m_K": null}, "ground_state": {"method": "r²SCAN+rVV10", "program": "dft", "energy_above_hull_meV_per_atom": 22, "magnetic_order": "none"}, "notes_on_the_results": {"notes": ["The conductivity isn't settled, since in displacements as large as thermal motion's at 600 K the cubic forces are 33.7% of the harmonic ones, and we trust force constants of the lattice at rest only up to 30%. The fitted force constants give no imaginary phonon.", "Its phonons' widths are on average 14.6% of their frequencies, where we trust this perturbation theory only up to 8%. Without four-phonon scattering, whose calculated rates are unsure once they are so high, the mean width would be 8.2%. The solution itself came to 0.44 W/(m K), as a mean over directions. That and the figures below may be far off, and count as no values. In our tests, crystals that were too anharmonic mostly came out at 0.4 to 0.9 times their measured conductivities, but CuI at 4 times. The force constants were fitted to the forces in 178 randomly displaced supercells, with Born charges found by perturbation theory with r²SCAN.", "By direction, the solution came to 0.45 W/(m K) along a, 0.46 along b and 0.43 along c, and its principal values are 0.39, 0.46 and 0.47. The lowest lies 23° from the normal to a and b.", "The heat capacity is 1.33 MJ/(m³ K). In displacements as large as classical thermal motion's, the cubic forces are 34% of the harmonic ones. The strongest bonds set that figure, which says little of a loosely held atom. Over all the modes, most of which carry little heat, the phonons' widths are on average 14.6% of their frequencies, and would be 8.2% without four-phonon scattering. Four-phonon collisions make 42% of the scattering of those that carry the heat.", "Half of the heat is carried by phonons below 17 cm⁻¹, and nine tenths below 70, in a spectrum that reaches 308 and whose widest gap runs from 183 to 227. Half is carried by free paths of over 13 nm, in modes that hold 0.45% of the heat capacity. Half is carried by phonons that are faster than 1.5 km/s, and half by those that live longer than 8.7 ps. These medians follow whichever modes still carry the heat, so more scattering can raise them.", "By frequency, in steps of 10 cm⁻¹ from zero, the shares of the heat are 21, 35, 11, 8, 8, 3, 4, 4 and 2%, with 3% above 90. By branch, counted from the lowest at each wavevector, the first 6 carry 32, 30, 6, 3, 5 and 4%, and the other 18 together 19%.", "These are the 8 modes with the largest shares of the heat on this mesh of 1,430 wavevectors, each with its number of equivalent wavevectors, its frequency, speed and lifetime, and their joint share: branch 1 at q = (0, 0, 1/13), ×2, 6 cm⁻¹, 1.8 km/s, 99 ps, 4.1%; branch 2 at q = (0, 1/11, 1/13), ×4, 11 cm⁻¹, 2.1 km/s, 33 ps, 3.6%; branch 2 at q = (0, 1/11, 0), ×2, 9 cm⁻¹, 1.8 km/s, 69 ps, 3.3%; branch 1 at q = (1/5, 0, −1/13), ×2, 6 cm⁻¹, 1.4 km/s, 96 ps, 2.8%; branch 2 at q = (1/5, 1/11, −1/13), ×4, 10 cm⁻¹, 1.6 km/s, 37 ps, 2.4%; branch 1 at q = (0, 1/11, 0), ×2, 8 cm⁻¹, 1.6 km/s, 65 ps, 2.4%; branch 2 at q = (1/5, 0, 0), ×2, 10 cm⁻¹, 1.7 km/s, 48 ps, 2.1%; branch 2 at q = (0, 0, 1/13), ×2, 8 cm⁻¹, 1.8 km/s, 40 ps, 1.7%. The modes nearest Γ also stand for the longer waves that the mesh misses, so their shares, and those of the lowest frequencies, depend on the mesh. The four-phonon rates are sampled at random, so the lifetime and share of a mode that is scattered mostly that way can be far off.", "It would be 61% higher without four-phonon scattering, the same with one isotope of each element, and the same by relaxation times, which treat every collision as resisting the flow. Tunnelling between modes gives 33% of it, or 0.14 W/(m K), which is left out of the shares of the heat above. Our own correction for the longest sound waves, which phono3py's mesh samples poorly, gives 10% of the conductivity. In grains of 100 nm, whose walls scatter every phonon, it is 0.37 W/(m K), or 84% as much. Of the heat in those grains, tunnelling aside, half is carried below 22 cm⁻¹ and nine tenths below 74, and the lowest three branches carry 60%. With the bulk crystal's tunnelling, the conductivity within such a grain is 0.39 W/(m K) along a, 0.39 along b and 0.36 along c. Tunnelling isn't calculated again for the mean values without four-phonon scattering, with one isotope of each element and in grains, but is held at 0.14 W/(m K).", "By the fitted force constants, the lowest optical mode at Γ is 23 cm⁻¹, with 61% of its kinetic energy on Ag and 28% on Te (19% on Te2); and the lowest mode of the waves that double the cell, at the zone-boundary point q = (1, 0, 0), is 24 cm⁻¹, with 65% of its kinetic energy on Ag and 34% on Te (27% on Te2). Under 40 cm⁻¹ the fit can be off by tens of cm⁻¹, and can hide a weak instability.", "At 600 K its phonons are strongly damped. Heat then also shifts their frequencies, which is left out, and can change the value by a third or more.", "A separate calculation of its harmonic spectrum, by frozen waves, found no imaginary mode at its own wavevectors."]}, "run_times": {"this_property": ["Drawing of randomly displaced supercells: 2 s on 4 vCPUs (AMD EPYC).", "r²SCAN+rVV10 single point, 158 runs: from 7 s (32 atoms, 2×2×2 k-mesh) to 29 s (32 atoms, 12 k-points) on 16 vCPUs, summing to 37 min.", "r²SCAN+rVV10 single point, 24 runs (24 atoms, 9 k-points): 21 to 35 s each on 4 vCPUs (AMD EPYC), summing to 11 min.", "r²SCAN DFPT permittivity and Born charges with their ground state (8 atoms, 147 k-points, further k-points of its own for the field's response): 88 s on 16 vCPUs (Intel Xeon).", "phono3py and FourPhonon, phonon Boltzmann transport with three-phonon scattering and randomly sampled four-phonon processes, after a fit of force constants to given forces (8 atoms, 1,430 three-phonon q-points): 6.1 min on 16 vCPUs (AMD EPYC).", "Together these used 13 vCPU-hours."]}}